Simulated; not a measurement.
{"formula": "NaTl3Be2F8", "space_group": "P-3m1", "property": "spin–orbit splittings at the band edges", "method": {"name": "r²SCAN with spin–orbit coupling", "program": "dft", "known_error": "In our tests on 11 semiconductors with no atom heavier than tellurium, r²SCAN's split-off energies were typically 5% under the measured ones (in Carrier and Wei, arXiv:cond-mat/0403409), while its gaps are usually too narrow, and its spin splittings have had only one test against measurement (Sakano et al., arXiv:1205.3005)."}, "notes": ["The bands, and so the gap, were made self-consistent with spin–orbit coupling, with no atom moved.", "The crystal has an inversion, which with time reversal keeps every level twofold, so no band's spins are split.", "Coordinates of k are in the reciprocal axes of the conventional cell.", "The remaining notes are on the crystal's structure and ground state.", "Without spin–orbit coupling, the gap in r²SCAN of a halide of Tl or Pb is typically about 10% too narrow.", "With spin–orbit coupling a gap in r²SCAN is usually too narrow, so it needn't be nearer the real one than the gap without."], "values": {"r²SCAN_gap_without_the_coupling_eV": 4.56, "r²SCAN_gap_with_the_coupling_eV": 4.34, "valence_top_at": "near k = (0.33, 0.29, 0.5)", "conduction_bottom_at": "L", "valence_spin_splitting_meV": 0, "valence_spin_splitting_coefficient_α_eV_Å": 0, "conduction_spin_splitting_meV": 0, "conduction_spin_splitting_coefficient_α_eV_Å": 0}, "structure": {"cell": {"a": 5.724, "c": 7.459}, "sites": [["Na", "1a", 0, 0, 0], ["Tl", "1b", 0, 0, 0.5], ["Tl", "2d", "1/3", "2/3", 0.1864], ["Be", "2d", "1/3", "2/3", 0.7388], ["F", "2d", "1/3", "2/3", 0.5344], ["F", "6i", 0.1851, 0.8149, 0.8128]], "relaxed_in": "r²SCAN", "starting_structure": "a calculated one from the Materials Project"}, "ground_state": {"method": "r²SCAN", "program": "dft", "energy_above_hull_meV_per_atom": 0, "magnetic_order": "none"}, "notes_on_the_results": {"notes": ["Without the coupling, neither edge is a threefold level that lies clear of the other bands, so no split-off energy is given."]}, "run_times": {"this_property": ["r²SCAN+SOC single point with band energies (14 atoms, 48 k-points, with a search for the band edges over many further k-points): 8 s on 16 vCPUs (Intel Xeon)."]}}